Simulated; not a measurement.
{"formula": "C13H19NO3", "space_group": "P-1", "property": "relaxed structure and formation energy", "method": {"name": "r²SCAN+rVV10", "program": "dft", "known_error": "On molecular and organic crystals with hydrogen in our tests, none with a Hubbard U, it put 14 formation energies 0.1 eV per atom below their measured enthalpies, and made volumes 5% too small, on average. Its competing phases and elements may have used any of our builds. Put on one zero, their energies agreed within 0.13 meV per atom in nine of ten, but about one magnetic run in fifty ended in another state."}, "notes": ["The hull is built from a list of measured and predicted phases of these elements, in the same method. Most of those were relaxed by a learned potential and then loosely by DFT, which in a few left the potential's cell as it was.", "The formation energy leaves out zero-point energy, which matters with so much hydrogen, and in our tests those of compounds rich in N–H bonds lay 0.06 to 0.19 eV per atom below their measured enthalpies.", "The cohesive energy is relative to free atoms, and not to free molecules.", "An organic compound can lie far above the hull and still keep, since its bonds change only over high barriers.", "The groups are judged by their atoms' distances, and leave out bonds to metals.", "A label such as C1 counts that element's sites, in the structure's order.", "The formation energy is relative to graphite, H₂ molecules, O₂ molecules and N₂ molecules.", "Our list of phases has no other structure of this formula, so none was compared.", "In a crystal of molecules, the gap in r²SCAN+rVV10 was typically 35 to 45% narrower than by G₀W₀ in our tests."], "structure": {"cell": {"a": 5.22, "b": 10.34, "c": 10.993, "alpha": 94.3, "beta": 102.14, "gamma": 102.64}, "sites": [["C", "2i", 0.0201, 0.4178, 0.3152], ["C", "2i", 0.0651, 0.5683, 0.3418], ["C", "2i", 0.1964, 0.7574, 0.0688], ["C", "2i", 0.216, 0.8934, 0.0888], ["C", "2i", 0.2572, 0.6463, 0.7676], ["C", "2i", 0.3278, 0.0701, 0.7897], ["C", "2i", 0.3322, 0.1456, 0.4715], ["C", "2i", 0.3421, 0.6361, 0.4241], ["C", "2i", 0.3489, 0.2063, 0.8068], ["C", "2i", 0.3811, 0.7859, 0.457], ["C", "2i", 0.4159, 0.7061, 0.1226], ["C", "2i", 0.4539, 0.9814, 0.1577], ["C", "2i", 0.4638, 0.126, 0.1705], ["H", "2i", 0.0435, 0.3739, 0.4033], ["H", "2i", 0.0397, 0.6099, 0.2525], ["H", "2i", 0.0919, 0.4084, 0.6139], ["H", "2i", 0.0441, 0.9312, 0.0488], ["H", "2i", 0.1448, 0.2806, 0.052], ["H", "2i", 0.1745, 0.3946, 0.2692], ["H", "2i", 0.1255, 0.8242, 0.7934], ["H", "2i", 0.1413, 0.0058, 0.7332], ["H", "2i", 0.1878, 0.1572, 0.5282], ["H", "2i", 0.182, 0.2474, 0.7656], ["H", "2i", 0.2386, 0.8035, 0.5131], ["H", "2i", 0.2381, 0.5224, 0.0552], ["H", "2i", 0.2863, 0.6025, 0.8557], ["H", "2i", 0.2776, 0.189, 0.385], ["H", "2i", 0.3083, 0.0388, 0.4463], ["H", "2i", 0.3302, 0.8303, 0.3703], ["H", "2i", 0.3757, 0.5893, 0.5106], ["H", "2i", 0.4155, 0.6279, 0.7223], ["H", "2i", 0.4964, 0.6181, 0.3753], ["O", "2i", 0.0294, 0.3309, 0.0014], ["O", "2i", 0.2532, 0.1683, 0.1485], ["O", "2i", 0.4068, 0.5742, 0.1096], ["N", "2i", 0.2923, 0.7897, 0.7915]], "relaxed_in": "r²SCAN+rVV10", "before_relaxation": {"source": "a measured one from the Crystallography Open Database", "space_group": "P-1", "cell": {"a": 5.254, "b": 10.374, "c": 11.341, "alpha": 94.94, "beta": 102.43, "gamma": 102.81}, "sites": [["C", "2i", 0.0158, 0.4198, 0.3131], ["C", "2i", 0.0643, 0.5698, 0.342], ["C", "2i", 0.2001, 0.7602, 0.0678], ["C", "2i", 0.2202, 0.8949, 0.0873], ["C", "2i", 0.2592, 0.6443, 0.7671], ["C", "2i", 0.3318, 0.0675, 0.7923], ["C", "2i", 0.3321, 0.1468, 0.4725], ["C", "2i", 0.3399, 0.6368, 0.4214], ["C", "2i", 0.353, 0.2026, 0.8095], ["C", "2i", 0.3841, 0.7857, 0.4558], ["C", "2i", 0.4156, 0.7103, 0.1206], ["C", "2i", 0.4538, 0.9833, 0.1559], ["C", "2i", 0.4638, 0.1279, 0.1703], ["H", "2i", 0.0363, 0.3816, 0.3887], ["H", "2i", 0.0412, 0.6075, 0.2662], ["H", "2i", 0.0701, 0.4108, 0.6172], ["H", "2i", 0.0736, 0.9276, 0.0537], ["H", "2i", 0.1232, 0.2902, 0.042], ["H", "2i", 0.1506, 0.3999, 0.2727], ["H", "2i", 0.1557, 0.8191, 0.7833], ["H", "2i", 0.1733, 0.01, 0.7457], ["H", "2i", 0.2081, 0.1575, 0.5214], ["H", "2i", 0.2089, 0.2358, 0.7735], ["H", "2i", 0.2593, 0.8013, 0.504], ["H", "2i", 0.2607, 0.5362, 0.0638], ["H", "2i", 0.2809, 0.6068, 0.843], ["H", "2i", 0.2908, 0.1866, 0.3997], ["H", "2i", 0.3176, 0.0534, 0.4511], ["H", "2i", 0.3445, 0.8259, 0.3821], ["H", "2i", 0.3666, 0.5959, 0.4954], ["H", "2i", 0.395, 0.6257, 0.7269], ["H", "2i", 0.4741, 0.6212, 0.3788], ["O", "2i", 0.0239, 0.33, 0.0021], ["O", "2i", 0.2549, 0.1684, 0.1494], ["O", "2i", 0.4068, 0.5778, 0.1073], ["N", "2i", 0.2959, 0.7877, 0.7926]]}}, "values": {"formation_energy_eV_per_atom": -0.287, "energy_above_hull_meV_per_atom": 111, "cohesive_energy_eV_per_atom": 4.67, "band_gap_eV": 3.34, "gap_is_direct": false, "least_direct_gap_eV": 3.4, "density_g_per_cm3": 1.4, "volume_Å3_per_atom": 7.8, "magnetic_order": "none", "covalent_groups_of_non_metals_per_formula_unit": {"C13H19NO3": 1}, "dimensions_of_bonding": 0, "is_polar": false, "nearest_neighbours_Å": {"H–O": 0.97, "H–N": 1.01, "C–H": 1.08, "C–O": 1.25, "C–C": 1.38}, "neighbours": {"C1, C2, C8 and C10": "2 H at 1.10 Å (106 to 107° apart) and 2 C at 1.52 Å (C–C–C 112 to 113°)", "C3 and C11": "1 O at 1.35 to 1.36 Å and 2 C at 1.38 to 1.40 Å", "C4, C6 and C9": "1 H at 1.08 Å and 2 C at 1.38 to 1.40 Å (C–C–C 120 to 121°)", "C5": "2 H at 1.09 and 1.10 Å (106° apart), 1 N at 1.45 Å and 1 C at 1.52 Å (N–C–C 110°)", "C7": "3 H at 1.09 Å and 1 C at 1.52 Å", "C12": "3 C (2 at 1.40 and 1 at 1.48 Å)", "C13": "1 O at 1.25 Å, 1 N at 1.34 Å and 1 C at 1.48 Å", "H1, H2, H3, H4, H6, H8, H9, H10, H11, H13, H14, H15, H16, H17, H18 and H19": "1 C at 1.08 to 1.10 Å", "H5": "1 O at 0.99 Å, facing 1 O at 1.74 Å (O–H···O 163°)", "H7": "1 N at 1.01 Å, facing 1 O at 2.22 Å (N–H···O 155°)", "H12": "1 O at 0.97 Å, facing 1 O at 2.02 Å (O–H···O 140°)", "O1 and O3": "1 H at 0.97 to 0.99 Å and 1 C at 1.35 to 1.36 Å", "O2": "1 C at 1.25 Å", "N": "1 H at 1.01 Å and 2 C at 1.34 and 1.45 Å (C–N–C 122°)"}, "lowest_mixture_of_other_formulas": [{"formula": "CH4", "space_group": "I-43m", "share_of_atoms": 0.347, "formation_energy_eV_per_atom": -0.258, "structure_is_from": "the Materials Project"}, {"formula": "C", "share_of_atoms": 0.292}, {"formula": "NH3·H2O", "space_group": "Pbca", "share_of_atoms": 0.194, "formation_energy_eV_per_atom": -0.675}, {"formula": "H2O", "space_group": "R-3", "share_of_atoms": 0.167, "formation_energy_eV_per_atom": -1.067, "structure_is_from": "the Materials Project"}], "energy_above_that_mixture_meV_per_atom": 111}, "measured": ["Measured at 120 K: a = 5.254 Å, b = 10.374 Å, c = 11.341 Å, α = 94.94°, β = 102.43° and γ = 102.81° (Moriguchi et al., IUCrData, 2016; COD 1542728). The relaxed volume is 3.7% smaller. In the measured cell, the relaxed fractional coordinates put every atom but H within 0.06 Å of its measured place, and every H within 0.23 Å. A measured place of H is often rough, above all where it was found with X-rays, which hardly see H and put it too near the atom that it is bonded to."], "notes_on_the_results": {"notes": ["DFT reaches this structure both by itself and after a learned potential has taken the relaxation's first steps. No distortion of lower symmetry was looked for, except any that an order of spins or orbitals brings, so the crystal may be unstable against one.", "The strongest bonds, judged by their lengths, form separate C₁₃H₁₉O₃N groups, and the shortest contact between those is H–O at 1.74 Å. Between atoms other than H it is O–O at 2.70 Å.", "No moments survive from a start with parallel spins.", "The band gap is indirect, from the zone-boundary point k = (0.5, 0, 0) to the zone-boundary point k = (0.5, −0.5, 0). The least direct gap lies at a point near k = (−0.5, 0.25, 0.06). Here k is in the reciprocal axes of the conventional cell."]}, "run_times": {"relaxation_and_ground_state": ["The learned potential PET-MAD, first guess at the structure, which DFT may not use (72 atoms): 48 s on 4 vCPUs (AMD EPYC).", "r²SCAN+rVV10 single point, 2 runs (72 atoms, 20 k-points, spin-polarised): 17 to 37 s each on 16 vCPUs (Intel Xeon).", "r²SCAN+rVV10 relaxation, 5 runs (72 atoms): from 10 s (20 k-points, 2 steps) to 38 s (20 k-points, 14 steps) on 16 vCPUs (Intel Xeon), summing to 2.3 min.", "r²SCAN+rVV10 single point with band energies, 2 runs (72 atoms, 20 k-points): 20 s (bands at 29 k-points) and 24 s (bands at 80 k-points) on 16 vCPUs (Intel Xeon).", "Together these used 66 vCPU-minutes."]}}